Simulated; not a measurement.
{"formula": "ZnCoF6", "space_group": "R-3", "property": "relaxed structure and formation energy", "method": {"name": "r²SCAN+U (U = 2.3 eV on Co)", "program": "dft", "known_error": "On oxides and halides with a U in our tests, it missed measured formation enthalpies by 0.03 eV per atom and volumes by 1% on average. Its competing phases and elements may have used one too. Put on one zero, their energies agreed within 0.13 meV per atom in nine of ten, but about one magnetic run in fifty ended in another state."}, "notes": ["A learned potential took the relaxation's first steps, and DFT finished it. No distortion of lower symmetry was looked for, except any that an order of spins or orbitals brings, so the crystal may be unstable against one.", "The hull is built from a list of measured and predicted phases of these elements, in the same method. Most of those were relaxed by a learned potential and then loosely by DFT, which in a few left the potential's cell as it was.", "The energies of the metals with a U, and of O₂, F₂ and Cl₂, each have a shift that is fitted to measured formation enthalpies.", "In our tests on fluorides of Cr and Co, the method favoured the metal's higher valence by about 0.2 eV per metal atom, which bears on the energy above the hull.", "The formation energy is relative to hcp Zn, Co's fitted energy and F₂'s fitted energy.", "Our list of phases has no other structure of this formula, so none was compared.", "The relaxed crystal is itself among the listed phases, one from the Materials Project.", "Its gap is called direct or indirect in the zone of the magnetic cell, which is twice as large as the crystal's primitive cell and folds its bands.", "In our tests on five chlorides and bromides, the gap in r²SCAN with a U was up to 1.5 eV too narrow. We have tested no fluoride, whose gap may be several eV too narrow.", "r²SCAN+U can choose the wrong magnetic order, or give one to a crystal that really has none."], "caution": "Some of these results are doubtful; see the notes after them.", "values": {"formation_energy_eV_per_atom": -2.072, "energy_above_hull_meV_per_atom": 0, "band_gap_eV": 2.02, "gap_is_direct": false, "least_direct_gap_eV": 2.09, "density_g_per_cm3": 4.4, "volume_Å3_per_atom": 11.25, "magnetic_order": "antiferromagnetic", "kind_of_order_is_decided_in_this_method": true, "net_moment_μB_per_formula_unit": 0.0, "dimensions_of_bonding": 3, "is_polar": false, "nearest_neighbours_Å": {"Co–F": 1.79, "Zn–F": 2.01}, "neighbours": {"Zn": "6 F at 2.01 Å [ZnF₆ octahedron]", "Co": "6 F at 1.79 Å [CoF₆ octahedron]", "F": "1 Co at 1.79 Å and 1 Zn at 2.01 Å (Co–F–Zn 139°)"}, "shortest_distances_of_other_pairs_Å": {"Zn–Co": 3.56}, "lowest_mixture_of_other_formulas": [{"formula": "CoF3", "space_group": "C2/c", "share_of_atoms": 0.5, "formation_energy_eV_per_atom": -2.131}, {"formula": "ZnF2", "space_group": "P4_2/mnm", "share_of_atoms": 0.375, "formation_energy_eV_per_atom": -2.605, "structure_is_from": "the Materials Project"}, {"formula": "F2", "share_of_atoms": 0.125}], "energy_above_that_mixture_meV_per_atom": -30}, "structure": {"cell": {"a": 4.887, "c": 13.047}, "sites": [["Zn", "3a", 0, 0, 0], ["Co", "3b", 0, 0, 0.5], ["F", "18f", 0.0201, 0.3097, 0.5787]], "relaxed_in": "r²SCAN+U (U = 2.3 eV on Co)", "before_relaxation": {"source": "a calculated one from the Materials Project", "space_group": "R-3", "cell": {"a": 4.877, "c": 12.976}, "sites": [["Zn", "3a", 0, 0, 0], ["Co", "3b", 0, 0, 0.5], ["F", "18f", 0.0157, 0.3086, 0.5791]]}}, "notes_on_the_results": {"notes": ["The lowest orders that were compared lie within 1 meV per magnetic atom of each other, so in this method the crystal would order only below about 10 K, if at all, unless other pairs of spins couple more strongly.", "Through its 6 F, Zn shares corners with 6 Co. Through its 6 F, Co shares corners with 6 Zn.", "Occupations of the d shells' natural orbitals, out of 1 for each spin, with U = 2.3 eV on Co: Co, majority 1.00 × 2, 0.99, 0.46 × 2 and minority 1.00 × 2, 0.36 × 2, 0.20.", "The electrons with a U may settle in several states, and this is the lowest that a search found in this cell."]}, "run_times": {"relaxation_and_ground_state": ["r²SCAN+U single point, 16 runs: from 4 s (8 atoms, 100 k-points, spin-polarised) to 19 s (8 atoms, 8×8×8 k-mesh, spin-polarised) on 4 vCPUs (AMD EPYC), summing to 2.5 min.", "r²SCAN+U single point, 7 runs (16 atoms, spin-polarised): from 8 s (64 k-points, light settings) to 14 s (200 k-points, light settings) on 16 vCPUs, summing to 69 s.", "r²SCAN+U relaxation, 3 runs (8 atoms, spin-polarised): from 9 s (98 k-points, 8 steps) to 13 s (100 k-points, 9 steps) on 4 vCPUs (AMD EPYC), summing to 33 s.", "r²SCAN+U relaxation, 3 runs (spin-polarised): from 6 s (8 atoms, 6×6×6 k-mesh, 2 steps) to 10 s (16 atoms, 49 k-points, 8 steps) on 16 vCPUs (AMD EPYC), summing to 23 s.", "r²SCAN+U single point (8 atoms, 100 k-points, spin-polarised): 13 s on 4 vCPUs (AMD EPYC).", "r²SCAN+U search for the lowest filling of the orbitals, 2 runs (spin-polarised, light settings): 7 s (16 atoms, 16 k-points) and 28 s (8 atoms, 3×3×3 k-mesh) on 4 vCPUs (AMD EPYC).", "r²SCAN+U single point with band energies, 2 runs (16 atoms, 256 k-points, spin-polarised): 12 s (bands at 64 k-points) and 14 s (bands at 78 k-points) on 16 vCPUs (AMD EPYC).", "Together these used 47 vCPU-minutes."]}}